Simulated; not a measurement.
{"formula": "LaIr", "space_group": "Pnma", "property": "relaxed structure and formation energy", "method": {"name": "r²SCAN", "program": "our DFT code", "known_error": "On alloys and other crystals with few anions or none in our tests, it missed measured formation enthalpies by 0.05 eV per atom and volumes by 1.5% on average. Its competing phases and elements may have used any of our builds. Put on one zero, their energies agreed within 0.13 meV per atom in nine of ten, but about one magnetic run in fifty ended in another state."}, "notes": ["A learned potential took the relaxation's first steps, and DFT finished it. No distortion of lower symmetry was looked for, except any that an order of spins or orbitals brings, so the crystal may be unstable against one.", "The values with spin–orbit coupling rest on a further run, with no atom moved. All the others leave it out. In our tests on six compounds, our DFT code and VASP differed by 0.01 eV per atom on average in the coupling's effect on the formation energy.", "The hull is built from a list of measured and predicted phases of these elements, in the same method. Most of those were relaxed by a learned potential and then loosely by DFT, which in a few left the potential's cell as it was.", "In our tests the cohesive energies of 22 transition metals missed by 0.4 eV per atom on average, and a compound carries its elements' errors in proportion.", "The states at the Fermi level are averaged over about 0.1 eV.", "The formation energy is relative to double hcp La and fcc Ir."], "structure": {"cell": {"a": 7.74, "b": 4.209, "c": 5.896}, "sites": [["La", "4c", 0.1775, 0.25, 0.1379], ["Ir", "4c", 0.0519, 0.25, 0.6436]], "relaxed_in": "r²SCAN", "before_relaxation": {"source": "a calculated one from the Alexandria database", "space_group": "Pnma", "cell": {"a": 7.707, "b": 4.27, "c": 5.874}, "sites": [["La", "4c", 0.1779, 0.25, 0.136], ["Ir", "4c", 0.0493, 0.25, 0.6458]]}}, "values": {"formation_energy_eV_per_atom": -0.719, "energy_above_hull_meV_per_atom": 81, "cohesive_energy_eV_per_atom": 6.25, "band_gap_eV": 0.0, "states_at_fermi_level_per_eV_per_atom": 0.29, "unenhanced_sommerfeld_coefficient_mJ_per_K2_per_mol_of_atoms": 0.68, "density_g_per_cm3": 11.45, "volume_Å3_per_atom": 24.01, "magnetic_order": "none", "formation_energy_with_spin_orbit_eV_per_atom": -0.683, "band_gap_with_spin_orbit_eV": 0.0, "states_at_fermi_level_with_spin_orbit_per_eV_per_atom": 0.32, "dimensions_of_bonding": 3, "is_polar": false, "nearest_neighbours_Å": {"Ir–Ir": 2.82, "La–Ir": 2.97}, "neighbours": {"La": "7 Ir at 2.97 to 3.34 Å and 6 La (4 at 3.79 and 2 at 3.82 Å)", "Ir": "2 Ir at 2.82 Å and 7 La at 2.97 to 3.34 Å"}, "lowest_mixture_of_other_formulas": [{"formula": "La4Ir3", "space_group": "I-43d", "share_of_atoms": 0.7, "formation_energy_eV_per_atom": -0.76, "structure_is_by_analogy": true}, {"formula": "LaIr2", "space_group": "Fd-3m", "share_of_atoms": 0.3, "formation_energy_eV_per_atom": -0.781, "structure_is_from": "the Materials Project"}], "energy_above_that_mixture_meV_per_atom": 47}, "notes_on_the_results": {"notes": ["The crystal lies 81 meV per atom above another structure of this formula, one from Alexandria in space group P6_3/mmc. That structure has a formation energy of −0.800 eV per atom and 25.1 Å³ per atom, and is listed with 4 atoms in its primitive cell. On its own mesh of k-points, that structure's gap is zero in r²SCAN.", "No lower state came from starting with parallel spins.", "It has no gap, as the valence and conduction bands overlap, by at least 0.68 eV.", "With spin–orbit coupling it has no gap, as the valence and conduction bands overlap by at least 0.55 eV. Without it there is none, as they overlap by at least 0.68 eV. The two overlaps come from different k-points, so a change in them needn't all be the coupling's."]}, "run_times": {"relaxation_and_ground_state": ["The learned potential PET-MAD, first guess at the structure, which DFT may not use (8 atoms): 14 s on 4 vCPUs (AMD EPYC).", "Our DFT code, r²SCAN single point, 5 runs (8 atoms): from 13 s (168 k-points, light settings) to 35 s (450 k-points) on 4 vCPUs (Intel Xeon), summing to 1.7 min.", "Our DFT code, r²SCAN relaxation (8 atoms, 200 k-points, 7 steps): 13 s on 16 vCPUs (Intel Xeon).", "Our DFT code, r²SCAN single point with band energies, 2 runs (8 atoms, 240 k-points): 16 s (bands at 212 k-points) and 27 s (bands at 669 k-points) on 16 vCPUs (Intel Xeon).", "Our DFT code, r²SCAN single point with band energies, 2 runs (8 atoms, 240 k-points): 21 s (bands at 7 k-points) and 25 s (bands at 27 k-points) on 4 vCPUs (Intel Xeon).", "Our DFT code, r²SCAN single point with density of states (8 atoms, 108 k-points, 864-point k-mesh for the density of states): 10 s on 16 vCPUs (Intel Xeon).", "Our DFT code, r²SCAN+SOC single point with density of states (8 atoms, 108 k-points, 864-point k-mesh for the density of states): 38 s on 16 vCPUs (Intel Xeon).", "Our DFT code, r²SCAN+SOC single point with band energies (8 atoms, 108 k-points, bands at 15 k-points): 21 s on 16 vCPUs (Intel Xeon).", "Together these used 44 vCPU-minutes."]}}